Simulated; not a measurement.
{"formula": "Cd4TeSe3", "space_group": "P-43m", "property": "point defect", "of": {"defect": "Cd vacancy"}, "method": {"name": "r²SCAN+rVV10 supercell at one k-point, searched from several starting structures in PBEsol, corrected for its size, and set against HSE06's band edges, with the energies of the states that are stable or nearly so from a larger supercell of 96 atoms", "program": "VASP 6.6.1, with our DFT code for the band edges and the permittivity, and pydefect 0.10.1 for the correction", "known_error": "This sort of defect wasn't checked systematically, but donors' levels deeper than 0.1 eV were 0.4 eV from measured ones on average, and anion vacancies' 0.6 eV, and localised holes were up to 0.8 eV too deep; formation energies were 0.5 eV off for Schottky and Frenkel pairs, nearly all in halides, and a like calculation of neutral oxygen vacancies was 0.8 eV off; those tests had no larger supercell."}, "notes": ["Charges from +4 to −2 were calculated, in a supercell of 48 atoms whose images lie 10.7 Å apart. There, at one mean-value k-point, away from Γ, VASP relaxed 41 defect structures with PBEsol, and then, with r²SCAN+rVV10, the best at each charge that the defect held. A relaxation stops, often at its first step in the second functional, once it is predicted to gain under 4 meV more in the first or 8 meV in the second, and that gain is counted. One that runs out of steps may have up to 50 meV left. The size correction (after Kumagai and Oba) uses a static permittivity of 10.2.", "The remaining notes are on the crystal's structure and ground state.", "Without spin–orbit coupling, a narrow gap in r²SCAN+rVV10 of a compound of Sb, Te, Hg or Tl can be too wide as well as too narrow.", "With spin–orbit coupling a gap in r²SCAN+rVV10 is usually too narrow, so it needn't be nearer the real one than the gap without."], "caution": "Some of these results are doubtful; see the notes after them.", "structure": {"cell": {"a": 6.206}, "sites": [["Cd", "4e", 0.2589, 0.2589, 0.2589], ["Te", "1a", 0, 0, 0], ["Se", "3c", 0, 0.5, 0.5]], "relaxed_in": "r²SCAN+rVV10", "starting_structure": "an ordered model of a disordered alloy, made by putting other elements into a structure from the Materials Project or the Crystallography Open Database and relaxing it with the learned potential PET-OMat"}, "values": {"host_band_gap_eV": 1.4, "stable_charges": [2, 0, -1, -2], "further_charges_may_be_stable": true, "transition_levels": [{"charges": "+2/0", "above_valence_band_eV": 0.29, "below_conduction_band_eV": 1.11}, {"charges": "0/-1", "above_valence_band_eV": null, "below_conduction_band_eV": null}, {"charges": "-1/-2", "above_valence_band_eV": 0.72, "below_conduction_band_eV": 0.68, "kind": "hole localised at the defect"}], "formation_energy_with_fermi_level_at_valence_band_top_eV": {"+4": 2.37, "+3": 1.84, "+2": 1.64, "0": 2.22, "-1": 2.63, "-2": 3.35}, "formation_energy_with_fermi_level_in_mid_gap_eV": 1.93, "growth_for_these_energies": {"favours_the_defect": "most", "chemical_potentials_from_elements_at_0_K_eV": {"Cd": -1.03}, "in_equilibrium_with": ["the phases into which the crystal would decompose, in its place", "elemental Te", "solid CdTe from the Materials Project"]}, "opposite_growth": {"chemical_potentials_from_elements_at_0_K_eV": {"Cd": 0.0}, "in_equilibrium_with": ["the phases into which the crystal would decompose, in its place", "elemental Cd"], "adds_to_formation_energy_eV": 1.03}, "unpaired_electrons": {"+2": 0, "0": 0, "-1": 1, "-2": 0}, "capture_of_a_carrier": {"charge_before": -1, "captures": "electron", "zero_phonon_line_eV": 0.68, "relaxation_energy_eV": 0.47, "mean_phonon_energy_meV": 11, "huang_rhys_factor": 41.3, "classical_barrier_to_nonradiative_capture_eV": 0.02, "emission_peak_if_radiative_eV": null, "emission_width_at_300_K_eV": null}}, "ground_state": {"method": "r²SCAN+rVV10", "program": "our DFT code", "energy_above_hull_meV_per_atom": 11, "magnetic_order": "none"}, "notes_on_the_results": {"notes": ["Aligned by the mean electrostatic potential, HSE06's valence-band top lies 0.25 eV below r²SCAN+rVV10's, and its conduction-band bottom 0.23 eV above r²SCAN+rVV10's, whose gap is 0.92 eV with the supercell's settings. These values leave out spin–orbit coupling, which narrows the ground state's gap by 0.16 eV. Unless it is said below, a deep level stays put while those edges move, so its depth changes by that edge's shift.", "With r²SCAN+rVV10, VASP also relaxed the states that are stable or nearly so in a larger supercell, of 96 atoms whose images lie 15.2 Å apart, and corrected them likewise. That changed their energies by −0.02 eV at +3, −0.01 eV at +2, −0.03 eV at 0, −0.06 eV at −1, −0.02 eV at −1 with the hole trapped and −0.09 eV at −2. The results include those changes, while the structures, the relaxation that follows a capture and the energy of any state that wasn't run there are the first cell's. Counting from the valence-band top, the first cell alone gave (+2/0) at 0.30 eV; (0/−1) unsettled at 0.40 eV; (−1/−2) at 0.79 eV.", "Not every state passed its checks in the larger supercell: at a charge of +1, a carrier that was held in the first cell didn't stay localised there. So that cell gives no settled energy at a charge of +1. Any figure for that charge is only rough, and takes its change from the nearest states that passed, as −0.02 eV at +1.", "The level (+2/0) takes more than one electron at once, but the energy at a charge of +1 isn't settled, so a negative U isn't shown. The level (0/−1) isn't settled, since if the localised hole comes out too deep, it comes out too near the valence band. The crossing (0/−2) doesn't depend on that, and lies 0.57 eV above the valence-band top. At the level (−1/−2) the hole is localised on a single Se (one with 3 Cd neighbours). Its energy is taken from the orbital that it empties, in the distorted cell with that orbital filled, since r²SCAN would spread it out, and moves with the valence-band top from r²SCAN to HSE06.", "At a charge of −2, its 3 nearest Se (at first 2.66 Å away) move about 0.2 Å inwards, and its nearest Te (at first 2.78 Å away) moves about 0.45 Å inwards. At a charge of 0, one Te atom nearby moves 1.0 Å towards the site, and then has 1 Se at 2.62 Å and 2 Cd at 2.84 Å. At a charge of +2, one Te atom nearby moves 3.2 Å, into the empty site, and then has 3 Se at 2.76 Å. At a charge of −1 the defect has the localised hole. 65% of its orbital is on one Se, with 8% on one Te nearby. The Se's 3 bonds to Cd, of 2.60 Å, lengthen by 0.09 Å. The Se moves 0.47 Å relative to those neighbours.", "At a charge of +4 it or the atoms near it can rearrange, but the best such structure that was found seems to miss being stable by 0.74 eV (which isn't settled) where it comes nearest: one Te atom nearby moves 2.6 Å, into the empty site, and then has 3 Se at 2.57 Å.", "These energies put the crystal 11 meV per atom above its competing phases of other formulas, which is within the functional's error, so it is taken as level with them, which narrows the chemical potentials' range or fixes them.", "At a charge of −1 the defect can capture an electron from the conduction-band bottom, which frees 0.68 eV. The atoms then move, and give 0.47 eV to phonons, so the emission peaks at 0.21 eV. Of that relaxation, 0.11 eV is the correction for the cell's size, mostly for the ions' polarisation beyond it. The motion and its forces are only those within the cell. By the forces that set off that motion, the phonons' mean energy is 11 meV, and so the Huang–Rhys factor is 41. That makes the band 0.17 eV wide at half its height in the cold, and 0.37 eV at 300 K. The two states' parabolas cross 0.02 eV up, which is the classical barrier to capture without light. Any error in HSE06's gap passes into these energies. Stiff modes rule the phonons' mean energy, so the Huang–Rhys factor is a lower bound. By these energies so much of what the capture frees goes to phonons that it would hardly give light, so its peak and width are only for information. In our tests in GaN, this method's emission peaks were 0.15 to 0.9 eV too low.", "At a charge of 0 or above, the vacancy's holes can bond the anions around it in many ways. So further starting structures brought those anions together, or moved one towards the empty site. The most promising new structures, if any, were also relaxed in r²SCAN+rVV10, and count where it finds them clearly lower. A still lower one isn't ruled out. That near the valence-band top, and at so high a charge, (+2/0) may not lie in the gap at all, given the error of the correction for the cell's size.", "This method gives each carrier all of its band edge's move from r²SCAN to HSE06, or none of it, though a carrier may really take a part. Carriers that several atoms near the defect share, or that spread widely only in the larger supercell, are given none, which may leave the calculated state too low at a charge of +4, +3 and +1. So the energy at a charge of +1 turns on that, and isn't settled.", "These numbers aren't settled, and are only for information. With the Fermi level at the valence-band top, the formation energy came out at 2.29 eV at a charge of +1. Counted from the valence-band top, the runs put the level (0/−1) at 0.41 eV.", "The size correction reaches 2.0 eV in the first supercell, so the energy at a charge of +4 is less sure. The charge −1 is stable by only 0.16 eV, which is within this method's error, so it may not be stable at all. At a charge of +2 it has in effect become Te on Cd's site beside a vacancy of Te. No barrier to that change was calculated, so a plain vacancy may persist, with other levels. Only the nearest neighbours are listed, so longer bonds may be left out.", "Another form of this crystal is 3 meV per atom lower, so this one may be unstable to a distortion that this supercell can't hold."]}, "run_times": {"this_property": ["Our DFT code, r²SCAN single point, 2 runs (8 atoms): 8 s (54 k-points) and 12 s (256 k-points) on 4 vCPUs (AMD EPYC).", "Our DFT code, r²SCAN single point with band energies, 3 runs (8 atoms, 5×5×5 k-mesh): from 9 s (bands at 2 k-points) to 17 s (bands at 36 k-points) on 4 vCPUs (AMD EPYC), summing to 36 s.", "Our DFT code, HSE06 single point with band energies (8 atoms, 54 k-points, bands at 1 k-point): 26 s on 16 vCPUs (AMD EPYC).", "Our DFT code, r²SCAN DFPT Γ-point phonons, permittivity and Born charges with their ground state (8 atoms, 5×5×5 k-mesh, 7×7×7 k-mesh for the density and further k-points of its own for the field's response): 76 s on 16 vCPUs (AMD EPYC).", "pydefect, finite-size charge corrections, 50 runs: 2 to 5 s each on 4 vCPUs, summing to 2.1 min.", "Its runs, timed or not, include those on the perfect crystal, and any on an element, but not those behind its hull of competing phases."]}}